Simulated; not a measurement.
{"formula": "La2CoCuZn", "space_group": "P2_1/m", "property": "orbital make-up of the electronic states", "method": {"name": "r²SCAN, with Löwdin's projections of the states", "program": "our DFT code", "known_error": "In our tests on 61 crystals, our DFT code and VASP agreed within 0.05 eV on a centre and 1 point on a share nine times in ten, but another choice of orbitals often changes a share by 10 to 60% of itself, and typically moves a centre by 0.1 eV, or by 0.3 for an early metal's d and 0.7 for a metal's p."}, "notes": ["Our DFT code projects the states on free atoms' orbitals, made orthogonal by Löwdin's method, and our own script averages over energy, so counts and shares are approximate.", "A shell's centre is the mean energy of the middle 80% of its filled states, over all its element's atoms, and its marks are the means around their 10% and 90% points. Its count includes its share of the bonds, so a formally empty shell has one too.", "In our tests against measurement (in arXiv:1505.05245 and arXiv:2007.11150), r²SCAN put the d states of Zn and Cd 1.6 to 3.2 eV too high.", "Energies are from the Fermi level, and states are counted down to −12 eV, or −17 for La 5d and Zn 3d. A shell may have gaps between its marks, so its centre is a mean and needn't be a level. Weight in a distant band can pull a mark far out, and the centre too.", "Densities of states are of both spins, and are converged to about 5%, except beside narrow peaks and in dips. Those at the Fermi level are averaged over about 0.1 eV, so beside a steep edge they take in its tail.", "The rest of the states lies in shells that aren't named, such as most elements' outer s, or in no orbital, as between the atoms. Most metals' empty p shells aren't projected on, so their neighbours' counts and shares take in part of that weight.", "The d shell of La is wide enough to take in part of the neighbours' states, so its weight in the filled states and at the Fermi level can be too high.", "The f shell of La is empty in the free atom, so its count is mixed in from other states, and its weight in the filled states and at the Fermi level depends much on the projection.", "The remaining notes are on the crystal's structure and ground state.", "r²SCAN puts the magnetic metals Cr, Fe and Co too low in energy beside many of their compounds, so one that has been made can seem unstable, most of all where that element is among its competing phases."], "caution": "The crystal's structure or ground state is in some doubt; see the notes after the results.", "values": {"filled_shells": {"La 5d": {"electrons_per_atom": 2.5, "centre_eV": -1.93, "lower_mark_eV": -4.2, "upper_mark_eV": -0.3}, "La 4f": {"electrons_per_atom": 0.2, "centre_eV": -1.37, "lower_mark_eV": -3.1, "upper_mark_eV": -0.2}, "Co 3d": {"electrons_per_atom": 8.0, "centre_eV": -1.48, "lower_mark_eV": -2.3, "upper_mark_eV": -0.7}, "Cu 3d": {"electrons_per_atom": 9.7, "centre_eV": -3.11, "lower_mark_eV": -3.5, "upper_mark_eV": -2.7}, "Zn 3d": {"electrons_per_atom": 10.0, "centre_eV": -7.27, "lower_mark_eV": -7.4, "upper_mark_eV": -7.1}}, "states_at_the_fermi_level_per_eV_per_atom": 0.69, "mean_states_per_eV_per_atom_in_ranges_from_the_fermi_level": {"−1.5 to 0 eV": 1.03, "−0.3 to 0 eV": 0.69, "0 to 0.3 eV": 0.87, "0 to 1.5 eV": 0.87}, "shares_at_the_fermi_level_percent": {"La 5d": 50, "Co 3d": 17, "La 4f": 6, "Cu 3d": 2, "the rest": 25}, "states_at_the_fermi_level_per_eV_per_atom_of_its_element": {"La 5d": 0.86, "La 4f": 0.094, "Co 3d": 0.58, "Cu 3d": 0.068, "Zn 3d": 0.008}}, "structure": {"cell": {"a": 7.38, "b": 4.09, "c": 7.649, "beta": 110.37}, "sites": [["La", "2e", 0.0393, 0.25, 0.2208], ["La", "2e", 0.645, 0.25, 0.3741], ["Co", "2e", 0.1057, 0.25, 0.6206], ["Cu", "2e", 0.6582, 0.25, 0.8533], ["Zn", "2e", 0.3411, 0.25, 0.9457]], "relaxed_in": "r²SCAN", "starting_structure": "a calculated one from the Alexandria database"}, "ground_state": {"method": "r²SCAN", "program": "our DFT code", "energy_above_hull_meV_per_atom": 92, "magnetic_order": "none"}, "notes_on_the_results": {"notes": ["Within 1.5 eV of the Fermi level the density of states, per eV and atom and averaged over about 0.1 eV, is highest (1.56) at −1.10 eV. It stays above half of that from −2.23 to −0.83 eV, which reaches beyond those 1.5 eV. Within 1.5 eV of the Fermi level it is lowest (0.65) at −0.10 eV.", "The remaining notes are on the crystal's structure and ground state.", "Started from a learned potential's guess instead, DFT relaxes the crystal into another form, with space group P2_1/m and 22.70 Å³ per atom, which is 36 meV per atom lower, and which the energy above the hull doesn't count."]}, "run_times": {"this_property": ["Our DFT code, r²SCAN single point with density of states (10 atoms, 225 k-points, 1,440-point k-mesh for the density of states): 57 s on 16 vCPUs (AMD EPYC)."]}}